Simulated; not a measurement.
{"formula": "Sr2YTaO6", "space_group": "P2_1/c", "property": "point defect", "of": {"defect": "F on O's site", "site": ["O", "4e", 0.1848, 0.0237, 0.2655]}, "method": {"name": "r²SCAN supercell at one k-point, searched from several starting structures in PBEsol, corrected for its size, and set against HSE06's band edges", "program": "VASP 6.6.1, with our DFT code for the band edges and the permittivity, and pydefect 0.10.1 for the correction", "known_error": "Twenty donors' levels were 0.15 eV from measured ones on average, but the seven deeper than 0.1 eV were 0.4 off and the worst 1.4; formation energies were 0.5 eV off for Schottky and Frenkel pairs, nearly all in halides, and a like calculation of neutral oxygen vacancies was 0.8 eV off."}, "notes": ["Charges from +1 to −1 were calculated, in a supercell of 80 atoms whose images lie 11.6 Å apart. There, at one mean-value k-point, away from Γ, VASP relaxed twelve defect structures with PBEsol, and then, with r²SCAN, the best at each charge that the defect held. A relaxation stops, often at its first step in the second functional, once it is predicted to gain under 4 meV more in the first or 8 meV in the second, and that gain is counted. One that runs out of steps may have up to 50 meV left. The size correction (after Kumagai and Oba) uses a static permittivity of 24 to 29 by axis. Of three sites it is on the one that is lowest at a charge of +1, by 0.02 and 0.07 eV in PBEsol. Its other charges were started only there, and on another site its levels may differ.", "Only the nearest neighbours are listed, so longer bonds may be left out. In such a compound of Ta, HSE06's gap may be too wide as well as too narrow, and the levels' depths err with it. The edges' error also passes into the formation energies of charged states, and of those with a shallow or localised carrier.", "The remaining notes are on the crystal's structure and ground state.", "In a wide-gap oxide of Ti, V, Nb, Ta, Mo or W, the gap in r²SCAN is typically 0 to 15% below the measured edge of absorption, by our tests."], "caution": "Some of these results are doubtful; see the notes after them.", "values": {"host_band_gap_eV": 5.47, "stable_charges": [1, 0], "further_charges_may_be_stable": true, "transition_levels": [{"charges": "+1/0", "above_valence_band_eV": 4.92, "below_conduction_band_eV": 0.56, "kind": "electron localised at the defect"}], "formation_energy_with_fermi_level_at_valence_band_top_eV": {"+1": -3.5, "0": 1.42}, "formation_energy_with_fermi_level_in_mid_gap_eV": -0.77, "growth_for_these_energies": {"favours_the_defect": "most", "chemical_potentials_from_elements_at_0_K_eV": {"F": -5.43, "O": -4.73}, "in_equilibrium_with": ["elemental Ta", "solid Y₂O₃ from the Materials Project", "solid SrF₂ from the Materials Project", "solid Y₃TaO₇ from the Materials Project"]}, "unpaired_electrons": {"+1": 0, "0": 1}, "capture_of_a_carrier": {"charge_before": 0, "captures": "hole", "zero_phonon_line_eV": 4.92, "relaxation_energy_eV": 1.05, "mean_phonon_energy_meV": 78, "huang_rhys_factor": 13.5, "classical_barrier_to_nonradiative_capture_eV": 3.55, "emission_peak_if_radiative_eV": 3.87, "emission_width_at_300_K_eV": 0.71}}, "structure": {"cell": {"a": 5.808, "b": 5.883, "c": 10.069, "beta": 125.03}, "sites": [["Sr", "4e", 0.258, 0.0362, 0.7497], ["Y", "2a", 0, 0, 0], ["Ta", "2d", 0.5, 0, 0.5], ["O", "4e", 0.1848, 0.0237, 0.2655], ["O", "4e", 0.2678, 0.6973, 0.041], ["O", "4e", 0.3502, 0.226, 0.0447]], "relaxed_in": "r²SCAN", "starting_structure": "a measured one from the Crystallography Open Database"}, "ground_state": {"method": "r²SCAN", "program": "our DFT code", "energy_above_hull_meV_per_atom": 0, "magnetic_order": "none"}, "notes_on_the_results": {"notes": ["Aligned by the mean electrostatic potential, HSE06's valence-band top lies 0.76 eV below r²SCAN's, and its conduction-band bottom 0.29 eV above r²SCAN's, whose gap is 4.42 eV with the supercell's settings. These values leave out spin–orbit coupling, which narrows the ground state's gap by 0.05 eV. Unless it is said below, a deep level stays put while those edges move, so its depth changes by that edge's shift.", "At the level (+1/0) the electron is localised on a single Ta (one with 1 F and 5 O neighbours). Its energy is taken from the orbital that it fills, in the distorted cell with that orbital empty, since r²SCAN would spread it out, and moves with the conduction-band bottom from r²SCAN to HSE06. It isn't known whether the defect can turn negative, since no starting structure put a second electron into the first one's distortion.", "At a charge of +1, it has 1 Ta at 2.26 Å, 1 Y at 2.30 Å and 2 Sr at 2.51 to 2.69 Å, where O had 1 Ta at 2.00 Å, 1 Y at 2.24 Å and 2 Sr at 2.51 to 2.64 Å. At a charge of 0 the defect has the localised electron. 74% of its orbital is on one Ta. The Ta's 5 bonds to O, of 1.88 to 1.99 Å, lengthen by between 0.01 and 0.10 Å, and its bond to F, of 2.26 Å, shortens by 0.02 Å.", "At a charge of 0 the defect can capture a hole from the valence-band top, which frees 4.92 eV. The atoms then move, by 2.6 amu^½ Å in mass-weighted distance, and give 1.05 eV to phonons, so the emission peaks at 3.87 eV. Of that relaxation, 0.37 eV is the correction for the cell's size, mostly for the ions' polarisation beyond it. The motion and its forces are only those within the cell. By the forces that set off that motion, the phonons' mean energy is 78 meV, and so the Huang–Rhys factor is 13. That makes the band 0.68 eV wide at half its height in the cold, and 0.71 eV at 300 K. The two states' parabolas cross 3.5 eV up, which is the classical barrier to capture without light. Any error in HSE06's gap passes into these energies. Stiff modes rule the phonons' mean energy, so the Huang–Rhys factor is a lower bound. The hole is taken from its band's edge, though by this method it first traps itself in this crystal, by 0.72 eV, which would lower the zero-phonon line by as much. In our tests in GaN, this method's emission peaks were 0.15 to 0.9 eV too low.", "At a charge of −1 the extra electrons spread widely from each of the search's usual starting structures that settled in PBEsol, whose conduction band lies too low. So four distorted starting structures were relaxed again at a k-point where that band lies 0.19 eV higher. None gave a settled structure with those electrons localised in the gap. A DX centre isn't ruled out.", "By this method an electron also traps itself in the perfect crystal, by 0.22 eV, so no more than the rest of its depth binds it to the defect.", "F₂ and O₂ are taken as no richer than at 1000 K and 1 bar, and all else is at 0 K. With the Fermi level less than 3.50 eV above the valence-band top its energy is below zero, so it would form until it had pushed the Fermi level back. The supercell's shape and volume were held, and the strain around this F reaches its images, so the formation energies may be too high or too low."]}, "run_times": {"this_property": ["Our DFT code, r²SCAN single point (20 atoms, 36 k-points): 21 s on 4 vCPUs (Intel Xeon).", "Our DFT code, HSE06 single point with band energies (20 atoms, 24 k-points, bands at 4 k-points): 85 s on 16 vCPUs (AMD EPYC).", "Our DFT code, r²SCAN single point with band energies (20 atoms, 64 k-points, bands at 4 k-points): 37 s on 4 vCPUs (Intel Xeon).", "Our DFT code, r²SCAN DFPT Γ-point phonons, permittivity and Born charges with their ground state (20 atoms, 36 k-points, further k-points of its own for the field's response): 33 s on 16 vCPUs (AMD EPYC).", "pydefect, finite-size charge corrections, 17 runs: 2 to 3 s each on 4 vCPUs (AMD EPYC), summing to 39 s.", "Its runs, timed or not, include those on the perfect crystal, and any on an element, but not those behind its hull of competing phases."]}}